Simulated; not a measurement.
{"formula": "MgZn3Se4", "space_group": "P-43m", "property": "a dopant's or impurity's charge states, levels and formation energy", "of": {"defect": "B on Zn's site"}, "series": ["Guests on Zn's site in MgZn3Se4 (P-43m)", "B on Zn's site in different crystals"], "results": {"r²SCAN": {"method": {"name": "r²SCAN supercell at one k-point, searched from several starting structures in PBEsol, corrected for its size, and set against HSE06's band edges, with the energies of the states that are stable or nearly so from a larger supercell of 96 atoms", "program": "VASP 6.6.1 for the supercells and the alignment of the band edges, and our DFT code for the host's permittivities, gap in HSE06 and competing phases, with our own scripts for the search, the relaxations and the size correction", "known_error": "As it's run here, 16 levels of single donors were 0.12 eV from measured ones on average, or 39% of their mean depth. It gave no value for 4 more, which may be the harder ones. The tests of the method as it's run here weren't blind: the calculation, and our rules for which values count, were refined after results on those cases had been seen, though nothing was fitted to them. With earlier builds and no larger supercell, a blind test missed our pass mark on 20 donors, whose depths were 0.15 eV from measured ones on average (75% of the mean depth). Formation energies were checked only for 8 interstitial 3d metals in Si, and were 0.43 eV (16%) from measured ones on average, and mostly too low.", "formation_energies": "They are VASP's, all shifted by under 0.01 eV, which is our DFT code's difference from it on single points at a charge of +1, each with its own elements. That is because VASP's PAW files here are lighter."}, "values": {"host_band_gap_in_HSE06_eV": 2.64, "stable_charges": [1, -1], "further_charges_may_be_stable": true, "transition_levels": [{"charges": "+1/-1", "above_valence_band_eV": 2.6, "below_conduction_band_eV": 0.04}], "formation_energy_with_fermi_level_at_valence_band_top_eV": {"+1": 0.05, "-1": 5.24, "-2": 8.74}, "formation_energy_with_fermi_level_in_mid_gap_eV": 1.37, "growth_for_these_energies": {"favours_the_defect": "most", "chemical_potentials_from_elements_at_0_K_eV": {"B": -0.17, "Zn": -1.4}, "in_equilibrium_with": ["the phases into which the crystal would decompose, in its place", "solid BSe from our own calculations", "solid ZnSe from the Materials Project"]}}, "bader_charges": {"method": "Bader's partition of r²SCAN's density in our DFT code, on VASP's structures and spins, in units of e. They are usually much smaller than formal charges.", "by_the_cell's_charge": {"+1": {"guest": 0.8, "atom_that_it_replaces": 0.84, "nearest_neighbours": [{"element": "Se", "count": 4, "mean_charge": -0.9, "in_the_perfect_crystal": -1.04}]}, "−1": {"guest": 0.38, "atom_that_it_replaces": 0.84, "nearest_neighbours": [{"element": "Zn", "count": 1, "mean_charge": 0.63, "in_the_perfect_crystal": 0.84}, {"element": "Se", "count": 3, "mean_charge": -0.98, "in_the_perfect_crystal": -1.04}]}}}, "second_code": {"method": "Our DFT code repeated the stable states in r²SCAN as single points on VASP's structures and spins, with its own PAW files and its own energies of the elements. It then searched each for a lower electronic state, with the spin free and the atoms held. The structures, the band edges, any change in a larger supercell and any hydrogen-like estimate are taken from the first calculation, so those aren't checked.", "levels_above_valence_band": {"(+1/−1)": {"VASP_eV": 2.6, "dft_eV": 2.6, "difference_as_percent_of_the_gap": 0.0}}, "formation_energy_from_the_elements_in_mid_gap": {"VASP_eV": 2.6, "dft_eV": 2.6, "difference_as_percent": 0.1}, "search_by_charge": {"+1": "It found no state more than 0.05 eV lower.", "−1": "It found no state more than 0.05 eV lower."}}, "g0w0": {"method": "Our DFT code ran G₀W₀ from r²SCAN, without spin–orbit coupling, on the host's own cell, with a k-mesh of 3×3×3, and on the defect's closed shells, with the supercell's 48 sites and one k-point. A closed shell's quasiparticle gives the level with the atoms held, and our own code corrects that for the cell's size, taking its charge as a point. VASP's energy of the relaxation that follows is added where an electron leaves, and subtracted where one arrives. A level that takes several electrons at once is the mean of its steps. These levels weren't converged in the cell's size or checked against measurements, and a d or f level can depend strongly on the functional from which G₀W₀ starts.", "host's_gap_eV": 3.07, "levels": {"(+1/−1)": {"r²SCAN's_level_as_percent_of_HSE06's_gap": 98, "G₀W₀'s_level_above_its_valence_band_eV": 2.92, "as_percent_of_its_gap": 95, "steps": [{"from_charge": 1, "to_charge": 0, "G₀W₀'s_level_with_the_atoms_held_eV": 3.79, "r²SCAN's_relaxation_energy_eV": 0.57, "change_in_a_larger_supercell_eV": -0.04}, {"from_charge": -1, "to_charge": 0, "G₀W₀'s_level_with_the_atoms_held_eV": 1.43, "r²SCAN's_relaxation_energy_eV": 1.22, "change_in_a_larger_supercell_eV": 0.02}]}}}}, "HSE06": {"method": {"name": "HSE06 supercell at one k-point, with the atoms relaxed from where r²SCAN left them after a search in PBEsol, and corrected for its size, with r²SCAN's changes of energy in a larger supercell of 96 atoms", "program": "Our DFT code, after the semilocal runs in VASP 6.6.1, with our own scripts for the search, the relaxations and the size correction", "known_error": "As it's run here, 19 levels of single donors were 0.10 eV from measured ones on average, or 32% of their mean depth. It gave no value for 1 more, which may be the harder ones. The tests of the method as it's run here weren't blind: the calculation, and our rules for which values count, were refined after results on those cases had been seen, though nothing was fitted to them. With an earlier build of VASP, no larger supercell and the atoms held, a blind test missed our pass mark on 20 donors, whose depths were 0.13 eV from measured ones on average (59% of the mean depth)."}, "values": {"host_band_gap_eV": 2.64, "stable_charges": [1, 0], "transition_levels": [{"charges": "+1/0", "rests_on": "a hydrogen-like model with r²SCAN's band mass", "above_valence_band_eV": 2.61, "below_conduction_band_eV": 0.03, "kind": "shallow donor"}]}}, "DD-RSH-CAM": {"method": {"name": "DD-RSH-CAM supercell at one k-point, with the atoms relaxed from where r²SCAN left them after a search in PBEsol, and corrected for its size, with r²SCAN's changes of energy in a larger supercell of 96 atoms", "program": "Our DFT code, after the semilocal runs in VASP 6.6.1, with our own scripts for the search, the relaxations and the size correction", "known_error": "As it's run here, 20 levels of single donors were 0.15 eV from measured ones on average, or 50% of their mean depth, and mostly too deep. The tests of the method as it's run here weren't blind: the calculation, and our rules for which values count, were refined after results on those cases had been seen, though nothing was fitted to them. With an earlier build of VASP, no larger supercell and the atoms held, a blind test missed our pass mark on 17 donors, whose depths were 0.19 eV from measured ones on average (79% of the mean depth)."}, "values": {"host_band_gap_eV": 3.37, "stable_charges": [1, -1], "transition_levels": [{"charges": "+1/-1", "above_valence_band_eV": 3.2, "below_conduction_band_eV": 0.17}]}}}, "agreement": "The functionals r²SCAN, HSE06 and DD-RSH-CAM agree that this defect can turn positive (a donor level), but not on whether it can also turn negative (an acceptor level): in r²SCAN and DD-RSH-CAM it is stable at a charge of +1 and −1; in HSE06 at +1 and 0. A level counts here however deep it is, and needn't dope the crystal. Further charges may be stable in r²SCAN. The one level that can be compared is (+1/−1): r²SCAN and DD-RSH-CAM put it 98% and 95% of the way up their gaps, and differ by 3% of the gap. These results aren't independent: the hybrids start from r²SCAN's structures and spins, or from each other's, and try no other charge, and r²SCAN takes HSE06's band edges.", "formation_energy_from_the_elements_in_mid_gap": {"about": "The guest comes from its element at 0 K, and any atom that it replaces returns to its own, so no compound limits their chemical potentials. The Fermi level is in the middle of HSE06's gap, and each method has its own lowest charge there. The elements have r²SCAN's structures and magnetic orders in each method, but for weak moments and moves worth under 0.05 eV, and any change that r²SCAN found in a larger supercell is added in each. Unless it's noted otherwise, the r²SCAN and rev-vdW-DF2 values are VASP's, shifted by our DFT code's difference from it on single points in r²SCAN. The HSE06 value comes from the same code and supercells as its levels, with no dispersion forces. The rev-vdW-DF2 value comes from single points in VASP on r²SCAN's structures and spins, at each charge within 0.5 eV of the lowest in r²SCAN. HSE06's and rev-vdW-DF2's formation energies haven't been checked against measurements.", "r²SCAN": {"program": "VASP, shifted towards our DFT code", "charge": 1, "energy_eV": 2.6}, "HSE06": {"program": "our DFT code", "charge": 1, "energy_eV": 2.52, "by_charge_with_fermi_level_at_valence_band_top_eV": {"+1": 1.2}}, "rev-vdW-DF2": {"program": "VASP, shifted towards our DFT code", "charge": 1, "energy_eV": 2.17}, "agreement": {"on_the_sign": "they agree", "spread_eV": 0.43, "spread_as_percent_of_the_mean_size": 18}}, "explaining_quantities": {"about": "These are for the first supercell, and the charges that came out stable, except those whose energy is only an estimate. Each functional relaxes from the last one's structure, and stops once it's predicted to gain under 8 meV more (16 in r²SCAN, after its first step), so distances may be a few hundredths of an Å off its own minimum, or still the last one's. One k-point can split bonds that should be equal, by as much as 6% for a soft centre in a narrow gap, and so a splitting of that size doesn't show a real distortion. A guest's move off its site may be false too. Orbitals are Kohn–Sham ones at the supercell's one k-point, which misses the band edges, and count from that functional's own valence-band top with no correction for the cell's charge, so they aren't transition levels. The nearest atoms needn't all be bonded.", "host_band_edges_on_r²SCAN's_structure_with_the_mean_potentials_aligned": {"r²SCAN": {"valence_band_top_eV": 0.0, "conduction_band_bottom_eV": 2.13}, "HSE06": {"valence_band_top_eV": -0.35, "conduction_band_bottom_eV": 2.29}}, "host_static_permittivity_in_r²SCAN_principal_values": [8.8, 8.8, 8.8], "r²SCAN": {"moments_and_shares": "within VASP's atomic spheres", "nearest_atoms_of_the_replaced_atom_Å": {"Se": [2.46, 2.46, 2.47, 2.47]}, "by_charge": {"+1": {"no_atom_moved_in_this_functional": true, "nearest_atoms_Å": {"Se": [2.13, 2.13, 2.14, 2.14]}, "guest_off_its_site_Å": 0.03, "largest_move_of_a_host_atom_Å": 0.35, "the_cell's_moment_μB": 0, "highest_filled_orbital": {"eV": -0.45, "percent_on_the_guest": 0}, "lowest_empty_orbital": {"eV": 3.05, "percent_on_the_guest": 25}}, "-1": {"nearest_atoms_Å": {"Zn": [2.04], "Se": [2.09, 2.15, 2.21]}, "guest_off_its_site_Å": 1.26, "largest_move_of_a_host_atom_Å": 1.25, "the_cell's_moment_μB": 0, "highest_filled_orbital": {"eV": 0.97, "percent_on_the_guest": 19}, "lowest_empty_orbital": {"eV": 3.27, "percent_on_the_guest": 19}}}}, "HSE06": {"moments_and_shares": "Hirshfeld's and Voronoi's, in our DFT code", "nearest_atoms_of_the_replaced_atom_Å": {"Se": [2.47, 2.47, 2.47, 2.47]}, "by_charge": {"+1": {"nearest_atoms_Å": {"Se": [2.12, 2.12, 2.12, 2.13]}, "guest_off_its_site_Å": 0.03, "largest_move_of_a_host_atom_Å": 0.36, "the_cell's_moment_μB": 0, "highest_filled_orbital": {"eV": -0.46, "percent_on_the_guest": 0}, "lowest_empty_orbital": {"eV": 3.71, "percent_on_the_guest": 14}}}}, "DD-RSH-CAM": {"moments_and_shares": "Hirshfeld's and Voronoi's, in our DFT code", "nearest_atoms_of_the_replaced_atom_Å": {"Se": [2.47, 2.47, 2.47, 2.47]}, "by_charge": {"+1": {"nearest_atoms_Å": {"Se": [2.11, 2.11, 2.11, 2.12]}, "guest_off_its_site_Å": 0.03, "largest_move_of_a_host_atom_Å": 0.37, "the_cell's_moment_μB": 0, "highest_filled_orbital": {"eV": -0.45, "percent_on_the_guest": 0}, "lowest_empty_orbital": {"eV": 4.32, "percent_on_the_guest": 15}}, "-1": {"nearest_atoms_Å": {"Se": [2.07, 2.13, 2.18], "Zn": [2.09]}, "guest_off_its_site_Å": 1.26, "largest_move_of_a_host_atom_Å": 1.17, "the_cell's_moment_μB": 0, "highest_filled_orbital": {"eV": 1.28, "percent_on_the_guest": 23}, "lowest_empty_orbital": {"eV": 4.55, "percent_on_the_guest": 13}}}}}, "structure": {"host": {"relaxed_in": "r²SCAN", "relaxed_by": "our DFT code", "cell": {"a": 5.738}, "sites": [["Mg", "1a", 0, 0, 0], ["Zn", "3c", 0, 0.5, 0.5], ["Se", "4e", 0.2562, 0.2562, 0.2562]], "starting_structure": "an ordered model of a disordered alloy, made by putting other elements into a structure from the Materials Project or the Crystallography Open Database and relaxing it with the learned potential PET-OMat"}, "defect_in_r²SCAN": {"supercell_vectors_Å": [[-5.738, -5.738, 5.738], [-5.738, 5.738, 5.738], [-5.738, 0.0, -11.475]], "the_16_nearest_atoms_from_the_guest_by_charge_Å": {"+1": [["Se", -1.26, -1.22, 1.21], ["Se", 1.26, 1.22, 1.22], ["Se", -1.25, 1.22, -1.23], ["Se", 1.27, -1.22, -1.22], ["Zn", -2.8, 2.81, 0.05], ["Zn", 2.82, 2.81, -0.07], ["Zn", -2.79, -2.84, -0.08], ["Zn", -2.8, 0.06, 2.84], ["Zn", 2.8, -2.84, 0.06], ["Zn", -2.8, -0.07, -2.85], ["Zn", 2.81, -0.08, 2.83], ["Mg", 0.02, -2.83, 2.83], ["Mg", -0.03, 2.82, 2.84], ["Mg", -0.01, -2.82, -2.84], ["Mg", 0.06, 2.82, -2.85], ["Zn", 2.82, 0.05, -2.85]], "-1": [["Zn", -1.41, 1.45, 0.29], ["Se", -0.18, 0.09, -2.08], ["Se", -0.62, -1.92, 0.75], ["Se", 2.04, 0.49, 0.71], ["Mg", 0.79, 2.08, 2.27], ["Zn", -2.15, -0.81, 2.37], ["Se", 2.36, -2.2, -1.89], ["Se", -3.58, 0.57, 0.92], ["Se", -0.64, 3.69, 0.9], ["Se", -0.62, 0.55, 3.78], ["Mg", 0.76, 2.04, -3.39], ["Zn", -2.04, -0.84, -3.4], ["Zn", 3.57, 2.0, -0.58], ["Zn", -2.04, -3.57, -0.59], ["Mg", 0.79, -3.55, 2.21], ["Zn", 3.59, -0.84, 2.24]]}}}, "notes": {"on all the methods": ["Charges from +1 to −3 were calculated, in a supercell of 48 atoms whose images lie 9.9 Å apart. There, at one mean-value k-point, away from Γ, VASP relaxed 53 defect structures with PBEsol, and then, with r²SCAN, the best at each charge that the defect held. A relaxation stops, often at its first step in the second functional, once it is predicted to gain under 4 meV more in the first or 8 meV in the second (16 after its first step), and that gain is counted. One that runs out of steps may have up to 50 meV left. The size correction (after Kumagai and Oba) uses a static permittivity of 8.8. Of the structures in PBEsol, 20 began from random distortions, at charges of +1, 0 and −1. Where PBEsol left other forms near the best there, the lowest few were relaxed in r²SCAN too. Last, eight in PBEsol began from the best structure of a nearby charge, which led to a lower state at a charge of −1 and −3. That stage, with its finds carried to nearby charges, lowered the first supercell's own state by 0.26 eV at −1 and 0.36 eV at −3.", "Only the nearest neighbours are listed, so longer bonds may be left out.", "Every value leaves out spin–orbit coupling, which in r²SCAN narrows the host's gap by 0.12 eV (6%).", "The host was relaxed with its symmetry kept. On a coarser k-mesh that both codes took, VASP's gap with the supercell's PAW files differs from our DFT code's in HSE06 by −0.017 eV (−0.7%), and in DD-RSH-CAM by −0.040 eV (−1.2%).", "DD-RSH-CAM's share of exact exchange comes from the electronic permittivity in r²SCAN, and wasn't made self-consistent. Fitted to the screening in the random-phase approximation on r²SCAN's bands, its inverse range is 1.21 Å⁻¹.", "The search can still miss a lower structure. In 91 settled defects of a random sample, twelve further random starting structures at each charge that they held lowered the least energy at some Fermi level by over 0.1 eV in 11, in r²SCAN's first supercell. The median of those falls was 0.4 eV (17% of the gap), and the largest 1.9 eV. Counting unstable charges too, 27 of 424 states fell by over 0.1 eV. This record's values include no such further random structures.", "At a charge of −1 and −3, the search's last stage replaced its earlier state, for a gain of under 0.5 eV. That earlier state could still be the lower in a larger supercell or a hybrid.", "To scale any error here, 0.1 eV is 3.8% of this crystal's gap in HSE06. The tests and other runs of ours that the methods' notes cite mostly used earlier builds of the programs."], "on r²SCAN": ["Aligned by the mean electrostatic potential, HSE06's valence-band top lies 0.35 eV below r²SCAN's, and its conduction-band bottom 0.17 eV above r²SCAN's, whose gap is 2.13 eV with the supercell's settings. Unless it is said below, a deep level stays put while those edges move, so its depth changes by that edge's shift.", "With r²SCAN, VASP also relaxed the states that are stable or nearly so in a larger supercell, of 96 atoms whose images lie 14.1 Å apart, and corrected them likewise. That changed their energies by 0.00 eV at +1, −0.04 eV at 0 and −0.02 eV at −1. The results include those changes, while the structures are the first cell's. Any other charge takes the change of the nearest one that was repeated. Counting from the valence-band top, the first cell alone gave (+1/−1) at 2.61 eV.", "The level (+1/−1) takes more than one electron at once, but there the charge 0 lies 0.02 eV higher by a hydrogen-like estimate, so near that a negative U isn't shown.", "At a charge of +1, it has 4 Se at 2.14 Å, where Zn had 4 Se at 2.46 Å. At a charge of −1, it has 1 Zn at 2.04 Å and 3 Se at 2.09 to 2.21 Å, where Zn had 4 Se at 2.46 Å (of which 1 Se is now 3.74 Å away), and lies 1.3 Å off the site, and one Zn atom has moved 1.2 Å towards the defect's site.", "These energies put the crystal 14 meV per atom above its competing phases of other formulas, which is within the functional's error, so it is taken as level with them, which narrows the chemical potentials' range or fixes them.", "With the Fermi level at the valence-band top, the formation energy is 12.20 eV at a charge of −3. By these runs that charge is never stable, and in a larger cell the defect may not keep it.", "The level (+1/−1) lies so near the conduction-band bottom that the charge −1 may not be stable. HSE06 often makes so wide a gap too narrow, by a few tenths of an eV or, in the widest, by over 2 eV, so levels may lie further from one edge or both than is given, and one just inside the true gap may be missed. The edges' error also passes into the formation energies of charged states, and of those with a shallow or localised carrier.", "The chemical potentials rest on energies at 0 K in r²SCAN, by our DFT code, of the elements, the host and any competing phases, each relaxed within its symmetry and searched for lower magnetic states in small cells. Those phases were picked from lists of known and predicted crystals by earlier calculations and learned potentials' estimates, so one may have been missed. Unmeasured cells that seem to be only the host with a little of the guest weren't counted.", "The formation energy depends only on the difference between the two chemical potentials, and other pairs may give the same.", "The potentials depend on a compound of which our lists have no measured structure. If it isn't really so stable, the defect would usually cost less."], "on HSE06": ["Our DFT code then relaxed the perfect cell and five of the defect's structures in HSE06, on the same lattice. The perfect cell's atoms moved by up to 0.01 Å, which gained 0.00 eV, and the defect's structures were given the same moves beforehand. The valence-band top and the gap of 2.64 eV are HSE06's by our DFT code for the crystal's own cell, whose atoms were relaxed likewise, but on a k-mesh and with its symmetry kept. That hardly changed the gap.", "At each structure's end our DFT code searched for a lower electronic state, with the net spin free. The atoms were held in that search, so it can miss a state that is lower only once they have moved. For the states that count it found none more than 0.03 eV lower.", "With r²SCAN, VASP also relaxed the states that are stable or nearly so in a larger supercell, of 96 atoms whose images lie 14.1 Å apart, and corrected them likewise. That changed their energies by 0.00 eV at +1, −0.04 eV at 0 and −0.02 eV at −1. HSE06 wasn't run in that cell, and its energies at those charges are given the same changes. Any other charge takes the change of the nearest one that was repeated.", "As the Fermi level rises through the gap, the defect's charge goes from +1 to 0. (+1/0) is shallow: no deeper state of its electron was found, and a hydrogen-like model with a calculated band mass of 0.16 free-electron masses binds it by roughly 0.028 eV. No negative state was found to be stable in the gap (though the crossing (+1/−1) lies only 0.08 eV inside the conduction band).", "Counting from the valence-band top, the study from r²SCAN's energies, in the same gap, has (+1/−1) at 2.60 eV.", "At a charge of +1, it has 4 Se at 2.12 Å, where Zn had 4 Se at 2.46 Å.", "At a charge of −1 it can rearrange, but the best such structure that was found misses being stable by 0.19 eV where it comes nearest: it has 1 Zn at 2.05 Å and 3 Se at 2.08 to 2.20 Å, where Zn had 4 Se at 2.46 Å (of which 1 Se is now 3.67 Å away), and lies 1.2 Å off the site, and one Zn atom has moved 1.2 Å towards the defect's site.", "The defect's own relaxation in HSE06 gained 0.01 eV at +1, 0.01 eV at 0, 0.02 eV at −1, 0.02 eV at −2 and 0.02 eV at −3.", "A shallow level's depth isn't the hybrid's own, since the model takes the mass and permittivity that the study in r²SCAN used. HSE06 often makes so wide a gap too narrow, by a few tenths of an eV or, in the widest, by over 2 eV, so levels may lie further from one edge or both than is given, and one just inside the true gap may be missed."], "on DD-RSH-CAM": ["Our DFT code then relaxed the perfect cell and five of the defect's structures in DD-RSH-CAM, on the same lattice. The perfect cell's atoms moved by up to 0.02 Å, which gained 0.03 eV, and the defect's structures were given the same moves beforehand. The valence-band top and the gap of 3.37 eV are DD-RSH-CAM's by our DFT code for the crystal's own cell, whose atoms were relaxed likewise, but on a k-mesh and with its symmetry kept. That widened the gap by 0.01 eV. DD-RSH-CAM's share of exact exchange falls from 100% at short range to 17% at long range, which is the inverse of the crystal's electronic permittivity, and is half way between at 0.4 Å.", "At each structure's end our DFT code searched for a lower electronic state, with the net spin free. The atoms were held in that search, so it can miss a state that is lower only once they have moved. For the states that count it found none more than 0.03 eV lower.", "With r²SCAN, VASP also relaxed the states that are stable or nearly so in a larger supercell, of 96 atoms whose images lie 14.1 Å apart, and corrected them likewise. That changed their energies by 0.00 eV at +1, −0.04 eV at 0 and −0.02 eV at −1. DD-RSH-CAM wasn't run in that cell, and its energies at those charges are given the same changes. Any other charge takes the change of the nearest one that was repeated.", "As the Fermi level rises through the gap, the defect's charge goes from +1 to −1. (+1/−1) lies 3.20 eV above the valence-band top and 0.17 eV below the conduction-band bottom. It takes more than one electron at once (negative U), and there the charge 0 lies 0.14 eV higher by a hydrogen-like estimate.", "Counting from the valence-band top, the study from r²SCAN's energies, in HSE06's gap of 2.6 eV, has (+1/−1) at 2.60 eV. That puts (+1/−1) 0.04 eV below HSE06's conduction-band bottom.", "At a charge of +1, it has 4 Se at 2.12 Å, where Zn had 4 Se at 2.47 Å. At a charge of −1, it has 3 Se at 2.07 to 2.18 Å and 1 Zn at 2.09 Å, where Zn had 4 Se at 2.47 Å (of which 1 Se is now 3.68 Å away), and lies 1.3 Å off the site, and one Zn atom has moved 1.2 Å towards the defect's site.", "The defect's own relaxation in DD-RSH-CAM gained 0.03 eV at +1, 0.02 eV at 0, 0.06 eV at −1, 0.05 eV at −2 and 0.07 eV at −3."]}, "run_times": ["HSE06 single point, with a search for lower states, in our DFT code (48 atoms): 303 s on 8 vCPUs (Intel Xeon).", "HSE06 relaxation, with a search for lower states, in our DFT code, 6 runs (48 atoms): 144 to 459 s each on 8 vCPUs (AMD EPYC, Intel Xeon).", "HSE06 band edges of the host in our DFT code (8 atoms): 8 s on 16 vCPUs (AMD EPYC).", "HSE06 relaxation of the host's own cell in our DFT code (8 atoms): 14 s on 8 vCPUs (AMD EPYC).", "HSE06 band edges of the host in our DFT code (8 atoms): 13 s on 8 vCPUs (AMD EPYC).", "DD-RSH-CAM single point, with a search for lower states, in our DFT code (48 atoms): 296 s on 8 vCPUs (Intel Xeon).", "DD-RSH-CAM relaxation, with a search for lower states, in our DFT code, 6 runs (48 atoms): 211 to 738 s each on 8 vCPUs (AMD EPYC, Intel Xeon).", "DD-RSH-CAM band edges of the host in our DFT code (8 atoms): 13 s on 16 vCPUs (AMD EPYC).", "DD-RSH-CAM relaxation of the host's own cell in our DFT code (8 atoms): 32 s on 8 vCPUs (Intel Xeon).", "DD-RSH-CAM band edges of the host in our DFT code (8 atoms): 18 s on 8 vCPUs (Intel Xeon).", "HSE06 single point of a reference in our DFT code, 2 runs (2 to 12 atoms): 15 to 18 s each on 8 vCPUs (AMD EPYC).", "r²SCAN single point, with a search for lower states, in our DFT code, 3 runs (48 atoms): 52 to 125 s each on 8 vCPUs (AMD EPYC, Intel Xeon).", "r²SCAN single point of a reference in our DFT code, 2 runs (2 to 12 atoms): 4 s each on 8 vCPUs (AMD EPYC).", "G₀W₀ of the host in our DFT code (8 atoms): 21 s on 16 vCPUs (Intel Xeon).", "G₀W₀ of a doped supercell in our DFT code, 2 runs (48 atoms): 152 to 212 s each on 16 vCPUs (AMD EPYC)."]}